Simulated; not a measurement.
{"formula": "AgCrF7", "space_group": "Pnma", "property": "vacancy", "of": {"defect": "Cr vacancy", "charge": 0}, "method": {"name": "r²SCAN supercell, relaxed in a fixed cell", "program": "dft", "known_error": "In 25 pure metals the vacancy's energy was 0.3 eV from the measured one on average and up to 1.1 eV off, and five vacancies other than O's in compounds with a gap were 0.2 to 1.1 eV too low; no alloy or metallic compound was checked, and of magnetic compounds only two oxides, whose O vacancies were 0.3 and 0.9 eV too high."}, "notes": ["Only the neutral defect was calculated, though in a crystal with a gap a charged one may cost less.", "The remaining notes are on the crystal's structure and ground state.", "r²SCAN can choose the wrong magnetic order, or give one to a crystal that really has none."], "caution": "The crystal's structure or ground state is in some doubt; see the notes after the results.", "values": {"formation_energy_with_its_atom_put_in_its_element_eV": null, "element_as": null, "change_of_net_moment_muB": null}, "structure": {"cell": {"a": 7.7, "b": 6.898, "c": 9.876}, "sites": [["Ag", "4c", 0.1489, 0.25, 0.2419], ["Cr", "4c", 0.3062, 0.25, 0.5624], ["F", "4c", 0.1066, 0.25, 0.6357], ["F", "4c", 0.4019, 0.25, 0.1865], ["F", "4c", 0.5144, 0.25, 0.4898], ["F", "8d", 0.1199, 0.5667, 0.1784], ["F", "8d", 0.2418, 0.0711, 0.4425]], "relaxed_in": "r²SCAN", "starting_structure": "a guess, made by putting other elements into another crystal's structure, and relaxing or resizing it with learned potentials"}, "ground_state": {"method": "r²SCAN", "program": "dft", "energy_above_hull_meV_per_atom": 10, "magnetic_order": "antiferromagnetic"}, "notes_on_the_results": {"notes": ["Its energy isn't settled. Of the 37 atoms over 5.1 Å away, it moves 20 by more than the 0.5 Å that is allowed. The largest such move is F's 1.09 Å, so the supercell may be too small for it, or the crystal unstable. It changes the moments of atoms over 5.1 Å away by up to 0.3 μB, so the supercell has left the crystal's magnetic state. In a supercell of 72 atoms that repeats every 10.3 Å, the calculation gave 14.04 eV for the vacancy, against antiferromagnetic bcc Cr (space group Im-3m). The cell's net moment changed by 0.83 μB. A lone vacancy's energy in this crystal may be very different, so nothing here counts as a value. A learned potential (PET-OMat) gave DFT its first guess. Eight further starting structures for DFT had a new bond between two of the vacancy's anions, or one anion moved into the empty site. Those gave no clearly lower form.", "The remaining notes are on the crystal's structure and ground state.", "Without a U, the gap in r²SCAN of a compound with moments on an open d shell can be several times too narrow."]}, "run_times": {"this_property": ["The learned potential PET-OMat, relaxations of a supercell with a vacancy (71 atoms, 1 defect position): 4.5 min on 16 vCPUs (AMD EPYC).", "r²SCAN relaxation in a fixed cell, 13 runs (16 k-points, spin-polarised): from 2.8 min (71 atoms, 8 steps) to 18 min (71 atoms, 40 steps) on 16 vCPUs (AMD EPYC), summing to 1.8 h.", "r²SCAN single point, 14 runs (spin-polarised): from 30 s (36 atoms, 32 k-points) to 6.6 min (71 atoms, 45 k-points) on 16 vCPUs (AMD EPYC), summing to 33 min.", "Together these used 39 vCPU-hours.", "Its runs, timed or not, include those on the perfect crystal, but not any shared ones behind its element's energy."]}}